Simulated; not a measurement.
{"formula": "PbTe", "space_group": "Fm-3m", "property": "point defect", "of": {"defect": "O on Te's site"}, "method": {"name": "r²SCAN+rVV10 supercell at one k-point, searched from several starting structures in PBEsol, corrected for its size, and set against HSE06's band edges, with the energies of the states that are stable or nearly so from a larger supercell of 128 atoms", "program": "VASP 6.6.1, with our DFT code for the band edges and the permittivity, and pydefect 0.10.1 for the correction", "known_error": "This sort of defect wasn't checked systematically, but donors' levels deeper than 0.1 eV were 0.4 eV from measured ones on average, and anion vacancies' 0.6 eV; formation energies were 0.5 eV off for Schottky and Frenkel pairs, nearly all in halides, and a like calculation of neutral oxygen vacancies was 0.8 eV off; those tests had no larger supercell."}, "notes": ["Charges from +2 to −2 were calculated, in a supercell of 54 atoms whose images lie 13.8 Å apart. There, at one mean-value k-point, away from Γ, VASP relaxed 15 defect structures with PBEsol, and then, with r²SCAN+rVV10, the best at each charge that the defect held. A relaxation stops, often at its first step in the second functional, once it is predicted to gain under 4 meV more in the first or 8 meV in the second, and that gain is counted. One that runs out of steps may have up to 50 meV left. The size correction (after Kumagai and Oba) uses a static permittivity of over 200.", "O₂ is taken as no richer than at 1000 K and 1 bar, and all else is at 0 K.", "An electron that might trap itself beside it wasn't sought. Only the nearest neighbours are listed, so longer bonds may be left out.", "The remaining notes are on the crystal's structure and ground state.", "The ground state's two gaps alone don't show whether spin–orbit coupling has inverted the bands.", "Without spin–orbit coupling, the gap in r²SCAN+rVV10 of a compound of Pb, Bi or Po can be far wider than the real one, as it is in PbTe and Bi₂Te₃.", "With spin–orbit coupling a gap in r²SCAN+rVV10 is usually too narrow, unless the bands are inverted, so it needn't be nearer the real one than the gap without."], "caution": "Some of these results are doubtful; see the notes after them.", "values": {"host_band_gap_eV": 1.15, "stable_charges": [0, -2], "transition_levels": [{"charges": "0/-2", "above_valence_band_eV": 1.1, "below_conduction_band_eV": 0.05}], "formation_energy_with_fermi_level_at_valence_band_top_eV": {"+2": 1.79, "0": 1.13, "-1": 2.4, "-2": 3.33}, "formation_energy_with_fermi_level_in_mid_gap_eV": 1.13, "growth_for_these_energies": {"favours_the_defect": "most", "chemical_potentials_from_elements_at_0_K_eV": {"O": -1.81, "Te": -0.25}, "in_equilibrium_with": ["solid PbO from the Materials Project"]}, "capture_of_a_carrier": {"charge_before": -2, "captures": "hole", "zero_phonon_line_eV": 0.93, "relaxation_energy_eV": 0.4, "mean_phonon_energy_meV": 10, "huang_rhys_factor": 38.1, "classical_barrier_to_nonradiative_capture_eV": 0.18, "emission_peak_if_radiative_eV": 0.53, "emission_width_at_300_K_eV": 0.34}}, "structure": {"cell": {"a": 6.492}, "sites": [["Pb", "4a", 0, 0, 0], ["Te", "4b", 0.5, 0.5, 0.5]], "relaxed_in": "r²SCAN+rVV10", "starting_structure": "a measured one from the Crystallography Open Database"}, "ground_state": {"method": "r²SCAN+rVV10", "program": "our DFT code", "energy_above_hull_meV_per_atom": 0, "magnetic_order": "none"}, "notes_on_the_results": {"notes": ["Aligned by the mean electrostatic potential, HSE06's valence-band top lies 0.13 eV below r²SCAN+rVV10's, and its conduction-band bottom level with r²SCAN+rVV10's, whose gap is 1.02 eV with the supercell's settings. These values leave out spin–orbit coupling, which narrows the ground state's gap by 0.93 eV. Unless it is said below, a deep level stays put while those edges move, so its depth changes by that edge's shift.", "With r²SCAN+rVV10, VASP also relaxed the states that are stable or nearly so in a larger supercell, of 128 atoms whose images lie 18.4 Å apart, and corrected them likewise. That changed their energies by +0.03 eV at 0, +0.18 eV at −1 and +0.31 eV at −2. The results include those changes, while the structures, the relaxation that follows a capture and any other state's energy are the first cell's. Counting from the valence-band top, the first cell alone gave (0/−2) at 0.96 eV. A still larger cell might move (0/−2) by up to as much again, either way.", "The level (0/−2) takes more than one electron at once (negative U), and there the charge −1 lies 0.17 eV higher. No positive state was found to be stable in the gap (though the crossing (+2/0) lies only 0.33 eV inside the valence band).", "At a charge of 0, it has 3 Pb at 2.30 Å, where Te had 6 Pb at 3.25 Å (of which 3 Pb are now 4.09 to 4.15 Å away), and lies 1.0 Å off the site. At a charge of −2, it has 4 Pb at 2.36 to 2.43 Å, where Te had 6 Pb at 3.25 Å (of which 2 Pb are now 4.13 Å away), and lies 1.2 Å off the site, and 2 Pb atoms have moved 1.2 to 1.3 Å towards the defect's site.", "At a charge of +2 it or the atoms near it can rearrange, but the best such structure that was found misses being stable by 0.66 eV where it comes nearest: it has 1 Te at 2.01 Å and 2 Pb at 2.36 to 2.43 Å, where Te had 6 Pb at 3.25 Å (of which 4 Pb are now 4.33 to 5.80 Å away), and lies 2.7 Å off the site.", "At a charge of −2 the defect can capture a hole from the valence-band top, which frees 0.93 eV. The atoms then move, by 11.5 amu^½ Å in mass-weighted distance, and give 0.40 eV to phonons, so the emission peaks at 0.53 eV. Of that relaxation, 0.08 eV is the correction for the cell's size, mostly for the ions' polarisation beyond it. The motion and its forces are only those within the cell. By the forces that set off that motion, the phonons' mean energy is 10 meV, and so the Huang–Rhys factor is 38. That makes the band 0.15 eV wide at half its height in the cold, and 0.34 eV at 300 K. The two states' parabolas cross 0.18 eV up, which is the classical barrier to capture without light. Any error in HSE06's gap passes into these energies. This capture is at the level (−1/−2), 0.93 eV above the valence-band top and 0.22 eV below the conduction-band bottom. That isn't among the levels above, since the state at a charge of −1 misses being stable by 0.17 eV where it comes nearest. In that state, with one unpaired electron and 73% of the atoms' spin on seven Pb and one O, it has 4 Pb at 2.40 to 2.50 Å, where Te had 6 Pb at 3.25 Å (of which 2 Pb are now 3.98 Å away), and lies 0.8 Å off the site, and 2 Pb atoms have moved 0.8 to 0.9 Å towards the defect's site. Stiff modes rule the phonons' mean energy, so the Huang–Rhys factor is a lower bound. In our tests in GaN, this method's emission peaks were 0.15 to 0.9 eV too low.", "That near the conduction-band bottom, and at so high a charge, (0/−2) may not lie in the gap at all, given the error of the correction for the cell's size.", "With the Fermi level at the valence-band top, the formation energy is 2.61 eV at a charge of +1. By these runs that charge is never stable, and in a larger cell the defect may not keep it."]}, "run_times": {"this_property": ["Our DFT code, r²SCAN single point, 2 runs (2 atoms): 3 s (8×8×8 k-mesh) and 6 s (5×5×5 k-mesh) on 4 vCPUs (Intel Xeon).", "Our DFT code, r²SCAN single point with band energies, 3 runs (2 atoms): from 3 s (5×5×5 k-mesh, bands at 47 k-points) to 5 s (5×5×5 k-mesh, bands at 13 k-points) on 4 vCPUs, summing to 12 s.", "Our DFT code, HSE06 single point with band energies (2 atoms, 6×6×6 k-mesh, bands at 1 k-point): 8 s on 16 vCPUs (AMD EPYC).", "Our DFT code, r²SCAN DFPT Γ-point phonons, permittivity and Born charges with their ground state (2 atoms, 7×7×7 k-mesh, 11×11×11 k-mesh for the density and further k-points of its own for the field's response): 38 s on 4 vCPUs (AMD EPYC).", "Our DFT code, r²SCAN DFPT Γ-point phonons with their ground state (2 atoms, 11×11×11 k-mesh): 12 s on 4 vCPUs (AMD EPYC).", "pydefect, finite-size charge corrections, 21 runs: 2 s each on 4 vCPUs, summing to 42 s.", "Its runs, timed or not, include those on the perfect crystal, and any on an element, but not those behind its hull of competing phases."]}}